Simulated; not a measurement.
{"formula": "HoRu2Ge2", "space_group": "I4/mmm", "property": "Mössbauer parameters", "of": {"nucleus": "99Ru"}, "method": {"name": "r²SCAN", "program": "our DFT code", "known_error": "In our tests its isomer shifts missed 11 measured ones by 0.06 mm/s on average, of a range of 1.9."}, "notes": ["The parameters are for atoms at rest. Velocities are for the γ ray of 89.4 keV. The coupling is eQVzz, for the excited level's tabulated quadrupole moment Q of +231 mb (Stone, IAEA, INDC(NDS)-0833, 2021).", "The isomer shift is against Ru metal, from the density at the nucleus by a straight line that is fitted to the measured shifts of 11 sites. Four of those are complex ions, which we calculated in salts of our own choice. We haven't compared this nucleus's calculated couplings with measured ones. Any hyperfine field from the 4f moments of Ho is left out.", "The remaining notes are on the crystal's structure and ground state.", "Ho is calculated as trivalent, with its 4f electrons held in the core, so their moment and levels are left out. Its PAW file is pslibrary's, regenerated with an added f projector that was set by agreement with VASP."], "structure": {"cell": {"a": 4.232, "c": 9.752}, "sites": [["Ho", "2a", 0, 0, 0], ["Ru", "4d", 0, 0.5, 0.25], ["Ge", "4e", 0, 0, 0.3696]], "relaxed_in": "r²SCAN", "starting_structure": "a calculated one from the Materials Project"}, "values": {"sites": {"Ru": {"isomer_shift_mm_per_s": -0.45, "quadrupole_coupling_mm_per_s": 0.35, "Vzz_1e21_V_per_m2": 4.54, "asymmetry": 0, "Vzz_axis": "along c"}}}, "ground_state": {"method": "r²SCAN", "program": "our DFT code", "energy_above_hull_meV_per_atom": 0, "magnetic_order_without_4f_moments": "none"}, "notes_on_the_results": {"notes": ["By Löwdin's projections, Ru's d orbitals hold 7.54 electrons, and dxy + dx²−y² − (dxz + dyz)/2 − dz² is −0.17, with z along the axis of Vzz. These counts move charge from anions to cations, so they compare only between sites with like neighbours, and to about 0.03 electron. A positive imbalance makes Vzz more positive, but uneven p orbitals, which aren't counted, often outweigh it."]}, "run_times": {"this_property": ["Our DFT code, r²SCAN single point with electric field gradients, 2 runs (5 atoms): 16 s (2,025 k-points) and 30 s (4,500 k-points) on 4 vCPUs (AMD EPYC).", "Our DFT code, r²SCAN single point (5 atoms, 972 k-points): 12 s on 4 vCPUs (AMD EPYC).", "Together these used 3.9 vCPU-minutes."]}}